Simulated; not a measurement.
{"step": "Si–N + H₂ → Si–H + H–N", "site": "one of the stack's own Si–N bonds", "place": "1.1 Å into the amorphous Si₃N₄ from interface 2, the N face, (000-1), of GaN under Si₃N₄", "stack": "Si₃N₄ on the polar faces of GaN", "series": ["the reactions of one bond (at Si188–N274, one of the stack's own Si–N bonds) in a stack of Si₃N₄ on the polar faces of GaN, by the reagent"], "model": "The clean cell has 292 atoms and is 11.5 × 11.5 Å in the plane. It repeats 12 Å of GaN and 11 Å of amorphous Si₃N₄, with no vacuum. In the plane the GaN has r²SCAN's lattice constant (a = 3.184 Å). The film is one small network of about 3.0 g/cm³, which stands in for the glass. 10% of its atoms are H, which its band edges and permittivity leave out. Interface 1 has 13 Ga–N bonds to the film. Interface 2 has seven N–Si bonds to the film, with three threefold N atoms left unbonded to it. Both faces' bonding was chosen by counting electrons, to fill every bond and to offset the crystal's polarisation. In r²SCAN the highest filled level, which lies mostly on N in the film, is 0.4 eV over the channel's valence edge. The cell has one twofold N atom, five fourfold N atoms and one fivefold Si atom. The cell is one of 48 networks that were annealed by switching bonds under a model of springs, with 21 H atoms on chosen sorts of site. The learned potential PET-MAD relaxed the lowest, and r²SCAN chose among eight for a low energy, a clean gap, a small field in the channel and a usual density. The cell was aged until 47 anneals and pushes with PET-MAD proposed nothing that r²SCAN put 0.01 eV lower. r²SCAN then relaxed its atoms and its period. A real interface has many local structures, and this is only one.", "method": "Plane-wave PAW DFT in our DFT code, with waves that fade out about a cutoff of 510 eV and end at 561, the one k-point (¼, ¼, ¼) and 0.01 eV of Gaussian smearing. A model of springs sketched routes for this step, with its possible partners and the sides from which they meet. PET-MAD and another learned potential followed those, and proposed 4 routes. The meta-GGA r²SCAN took a single point at each one's top, and relaxed the ends of each, with all atoms free in a fixed lattice. It ran a climbing-image nudged elastic band of five inner images on 1 of them. The screened hybrid HSE06 then relaxed that route's ends and band again. The values in the double range-separated hybrid HISS are single points on HSE06's structures. The values in r²SCAN+rVV10 and the GGA RPBE are single points on r²SCAN's structures. The periodic images of each stage's fitted dipole are removed by this study's own model of layered dielectrics. Every functional's start, top and end were solved with a search for lower electronic states. This is one step at one site of one model, and another mechanism can be lower. The energies have no vibrations, tunnelling or temperature.", "known_errors": "Against 10 measured activation energies of H₂'s reaction with dangling bonds and of the H's loss, with zero-point terms, HSE06 was 0.35 eV off on average (16% of their size). That missed our marks, but beat predicting no change between like cases. The others' mean misses were: HISS 0.36 eV (17%), r²SCAN 0.39 eV (18%). At the Si and Ge of a channel, its barriers counted from H₂ in the gas were on average 0.33 eV too low (21%), and its energies to free an H atom 0.48 eV too high (18%). Some of the measured barriers count from H₂ dissolved in the oxide, which could move that first error by 0.1 eV (6%) either way. Those are all in Si, SiGe, SiC or SiO₂, and no other material's, passivant's or step's energy was checked. In 162 cases drawn at random, a wider search from another seed found a top over 0.1 eV lower in r²SCAN for 11, by up to 1.05 eV (65% of its barrier). In 124 cases, VASP's r²SCAN barrier on the same structures differed by 0.01 eV on average (0.9%).", "notes": ["In HSE06 and r²SCAN the step between the relaxed ends differs from its name, as Si221–N274 also forms."], "conventions": "The reaction energy is the end's less the start's. Each is this route's own local minimum, with the reactants or the products side by side, and their lowest form can lie well under it. Atoms keep their numbers in the clean stack, but for added ones and the site's own H, which follow those, and z runs across the layers. Each near atom is given in one periodic image, so a bond may cross the cell's edge. An IAO charge is an atom's charge in our DFT code's intrinsic atomic orbitals.", "bonds_in_HSE06": {"broken": ["Si188–N274", "H293–H294"], "formed": ["Si188–H293", "Si221–N274", "N274–H294"]}, "barrier_eV": {"HSE06": 2.35, "HISS": 2.35, "r²SCAN": 2.38, "r²SCAN+rVV10": 2.42, "RPBE": 2.54}, "reverse_barrier_eV": {"HSE06": 2.36, "HISS": 2.49, "r²SCAN": 2.24, "r²SCAN+rVV10": 2.22, "RPBE": 2.12}, "reaction_energy_eV": {"HSE06": -0.01, "HISS": -0.14, "r²SCAN": 0.14, "r²SCAN+rVV10": 0.19, "RPBE": 0.42}, "eV over the neutral site alone and H₂ in the gas": {"start": {"HSE06": 0.21, "HISS": 0.14, "r²SCAN": 0.13, "r²SCAN+rVV10": 0.01, "RPBE": 0.51}, "top": {"HSE06": 2.55, "HISS": 2.49, "r²SCAN": 2.52, "r²SCAN+rVV10": 2.42, "RPBE": 3.05}, "end": {"HSE06": 0.2, "HISS": 0.0, "r²SCAN": 0.28, "r²SCAN+rVV10": 0.2, "RPBE": 0.93}}, "agreement_of_the_functionals": {"spread_of_the_barrier": "0.19 eV, or 8% of HSE06's barrier", "all_give_the_reaction_energy_one_sign": false}, "paths": {"HSE06": {"distance_along_it_angstrom": [0.0, 0.23, 2.0, 4.07, 6.0, 7.63, 9.26], "uncorrected_energy_eV": [0.0, 0.02, 0.29, 1.16, 2.35, 0.7, -0.01], "lengths_angstrom": {"Si188–N274": [1.83, 1.83, 1.83, 1.85, 2.68, 3.11, 3.33], "Si188–H293": [5.13, 5.09, 3.57, 2.61, 1.78, 1.46, 1.46], "Si221–N274": [3.51, 3.51, 3.51, 3.52, 3.07, 2.72, 2.12], "N274–H294": [4.83, 4.73, 4.22, 2.52, 1.69, 1.0, 1.06], "H293–H294": [0.75, 0.74, 0.75, 0.75, 0.82, 1.48, 2.33]}}, "r²SCAN": {"distance_along_it_angstrom": [0.0, 0.43, 1.99, 4.25, 6.23, 7.94, 9.49], "uncorrected_energy_eV": [0.0, 0.06, 0.23, 1.2, 2.38, 0.77, 0.14], "lengths_angstrom": {"Si188–N274": [1.83, 1.83, 1.83, 1.85, 2.69, 3.08, 3.32], "Si188–H293": [5.12, 4.95, 3.72, 2.64, 1.79, 1.46, 1.45], "Si221–N274": [3.51, 3.51, 3.51, 3.52, 3.07, 2.74, 2.15], "N274–H294": [4.83, 4.83, 4.43, 2.59, 1.7, 1.0, 1.06], "H293–H294": [0.75, 0.74, 0.75, 0.74, 0.82, 1.61, 2.34]}}}, "hydrogen's_vibrations_in_r²SCAN": {"moving_atoms_with_all_others_held": ["H293", "H294"], "harmonic_modes_per_cm": {"start": [314, 388, 475, 514, 568, 4333], "top": ["464i", 600, 973, 1150, 1514, 3231], "end": [830, 938, 1036, 1278, 2384, 2507], "H₂ in the gas": [4437]}, "zero_point_energy_to_add_eV": {"barrier": {"H": 0.054, "D": 0.038}, "top_over_H₂_in_the_gas": {"H": 0.19, "D": 0.13}, "reverse_barrier": {"H": -0.093, "D": -0.066}, "reaction_energy": {"H": 0.148, "D": 0.104}}}, "rates": {"about": "Estimates as (kT/h) exp(−barrier/kT), with any zero-point term above, and with no entropy or tunnelling. They are for atoms that already lie as at that end, so the supply of a reactant isn't in them. A barrier under 0.15 eV has none, nor has a path with no top between its ends, or an end that is held or that lies over a dip. The isotope ratio is from the harmonic partition functions of the modes above. An error of 0.1 eV is a factor of 18 at 125 °C, and of 6 at 400 °C.", "forward at 125 °C": {"log10_per_second": {"HSE06": -17.5, "HISS": -17.5, "r²SCAN": -17.9, "r²SCAN+rVV10": -18.4, "RPBE": -19.9}, "spread_in_decades": 2.4, "rate_over_that_with_D_for_every_moving_H": 1.1}, "forward at 400 °C": {"log10_per_second": {"HSE06": -4.9, "HISS": -4.9, "r²SCAN": -5.1, "r²SCAN+rVV10": -5.4, "RPBE": -6.3}, "spread_in_decades": 1.4, "rate_over_that_with_D_for_every_moving_H": 1.4}, "reverse at 125 °C": {"log10_per_second": {"HSE06": -15.8, "HISS": -17.4, "r²SCAN": -14.3, "r²SCAN+rVV10": -14.0, "RPBE": -12.7}, "spread_in_decades": 4.7, "rate_over_that_with_D_for_every_moving_H": 2.2}, "reverse at 400 °C": {"log10_per_second": {"HSE06": -3.8, "HISS": -4.8, "r²SCAN": -2.9, "r²SCAN+rVV10": -2.8, "RPBE": -2.0}, "spread_in_decades": 2.8, "rate_over_that_with_D_for_every_moving_H": 1.7}}, "electrons_in_HSE06": {"gap of GaN, eV": 3.21, "start": {"iao_charges": {"H293": -0.02, "H294": 0.02, "Si188": 1.49, "N274": -1.07}}, "top": {"iao_charges": {"H293": 0.07, "H294": 0.06, "Si188": 1.5, "N274": -1.15}}, "end": {"iao_charges": {"H293": -0.21, "H294": 0.31, "Si188": 1.33, "N274": -0.97}}}, "ends_in_HSE06": {"start": [{"atom": "H293", "bonds_angstrom": {"H294": 0.747}}, {"atom": "H294", "bonds_angstrom": {"H293": 0.747}}, {"atom": "Si188", "bonds_angstrom": {"N249": 1.702, "N4": 1.728, "N259": 1.76, "N274": 1.827}, "bond_angles_degrees": [102.8, 104.3, 106.2, 110.3, 110.5, 122.3]}, {"atom": "N274", "bonds_angstrom": {"Si187": 1.73, "Si192": 1.742, "Si188": 1.827}, "bond_angles_degrees": [105.0, 124.4, 126.8]}], "end": [{"atom": "H293", "bonds_angstrom": {"Si188": 1.459}}, {"atom": "H294", "bonds_angstrom": {"N274": 1.056}}, {"atom": "Si188", "bonds_angstrom": {"H293": 1.459, "N259": 1.689, "N249": 1.701, "N4": 1.715}, "bond_angles_degrees": [102.6, 107.6, 107.6, 110.9, 112.4, 115.0]}, {"atom": "N274", "bonds_angstrom": {"H294": 1.056, "Si192": 1.732, "Si187": 1.75, "Si221": 2.119}, "bond_angles_degrees": [87.7, 93.6, 113.4, 118.1, 118.6, 118.8]}]}, "near_atoms_in_HSE06_angstrom": {"start": {"H294": [0.91, 3.56, 0.09], "H293": [1.08, 4.2, -0.25], "N274": [-0.67, -1.0, -0.19], "Si188": [1.08, -0.9, 0.32], "Si192": [-1.97, 0.05, 0.32], "N254": [-1.57, 1.52, -0.41], "N259": [2.17, 0.33, -0.31], "N4": [1.2, -0.82, 2.04], "Ga18": [-0.06, 0.55, 2.68], "N2": [-1.88, 0.04, 2.04], "Si187": [-1.22, -1.71, -1.67], "N249": [1.73, -2.37, -0.25], "N258": [-1.05, -0.28, -2.76], "N5": [0.42, 2.24, 2.1], "Si195": [2.55, 0.06, -1.97], "Si220": [1.42, -2.58, -1.92], "N288": [0.2, 2.55, -2.48], "N292": [-0.21, -2.99, -2.22], "Ga16": [-2.24, -1.85, 2.57], "N244": [-3.7, -0.28, -0.2], "N1": [-0.95, -3.1, 2.07], "Ga20": [3.05, -0.36, 2.62], "N251": [-2.84, -2.37, -1.59], "H168": [3.18, 2.8, -0.16], "Si221": [-4.02, -2.05, -0.22], "N9": [-3.96, -2.3, 1.65], "N256": [1.24, -4.88, -1.07], "H164": [-0.42, 5.33, 1.04], "H163": [2.67, 4.59, 1.11], "N11": [2.64, 4.55, 2.13], "N271": [2.54, 4.62, -2.47]}, "top, those over 0.1 Å from the start": {"H294": [0.0, 0.0, 0.0], "H293": [0.48, 0.63, 0.2], "N274": [-1.12, -1.26, -0.15], "Si188": [1.46, -0.84, 0.44], "Si192": [-2.15, -0.04, 0.29], "N254": [-1.66, 1.46, -0.41], "N259": [2.5, 0.26, -0.27], "N4": [1.3, -0.8, 2.12], "Si187": [-1.39, -1.75, -1.7], "N244": [-3.85, -0.29, -0.22], "Ga20": [3.15, -0.31, 2.7], "N251": [-3.0, -2.41, -1.71]}, "end, those over 0.1 Å from the start": {"H294": [-1.23, -2.22, 0.58], "H293": [0.08, -0.4, -0.08], "N274": [-1.8, -1.65, -0.11], "Si188": [1.39, -0.81, 0.42], "Si192": [-2.23, -0.03, 0.34], "N254": [-1.62, 1.39, -0.39], "N259": [2.41, 0.34, -0.28], "N4": [1.32, -0.77, 2.13], "Si187": [-1.48, -1.83, -1.82], "N258": [-1.01, -0.34, -2.64], "Ga16": [-2.27, -1.82, 2.66], "N244": [-3.88, -0.25, -0.23], "Ga20": [3.15, -0.29, 2.69], "N251": [-3.07, -2.38, -1.97], "Si221": [-3.87, -2.06, -0.31]}}, "run_times": ["r²SCAN relaxation in our DFT code (292 atoms): 60 s on 16 vCPUs (AMD EPYC).", "r²SCAN single point with a search for lower states in our DFT code (292 atoms): 124 s on 16 vCPUs (AMD EPYC).", "sketches of the reaction's routes from a model of springs: 4 s on 2 vCPUs (AMD EPYC).", "searches for saddles and their ends with a learned potential, and not DFT (294 atoms): 11 s on one shared H100.", "r²SCAN single point in our DFT code, 4 runs (294 atoms): 46 to 198 s each on 16 vCPUs (AMD EPYC, AMD EPYC 9R45, Intel Xeon).", "r²SCAN relaxation of a reaction's end in our DFT code, 4 runs (294 atoms): 94 to 289 s each on 16 vCPUs (AMD EPYC, Intel Xeon, Intel Xeon 6975P-C).", "search of the reaction's routes with the learned potential PET-MAD (294 atoms): 1,663 s on 16 vCPUs (AMD EPYC).", "r²SCAN relaxation of a reaction's end in our DFT code, 4 runs (294 atoms): 11 to 16 s each on one H100.", "r²SCAN elastic band in our DFT code (294 atoms): 73 s on one H100.", "r²SCAN single point with a search for lower states in our DFT code, 3 runs (294 atoms): 13 to 17 s each on one H100.", "HSE06 relaxation in our DFT code (292 atoms): 520 s on 16 vCPUs (AMD EPYC).", "HSE06 single point with a search for lower states in our DFT code (292 atoms): 599 s on 32 vCPUs (AMD EPYC).", "HSE06 relaxation of a reaction's end in our DFT code, 2 runs (294 atoms): 17 to 18 s each on one H100.", "HSE06 elastic band in our DFT code (294 atoms): 136 s on one H100.", "HSE06 single point with a search for lower states in our DFT code, 3 runs (294 atoms): 39 to 40 s each on one H100.", "HISS single point with a search for lower states in our DFT code, 3 runs (294 atoms): 65 to 94 s each on one H100.", "HISS single point with a search for lower states in our DFT code (292 atoms): 620 s on 32 vCPUs (AMD EPYC).", "RPBE single point with a search for lower states in our DFT code, 3 runs (294 atoms): 11 to 14 s each on one H100.", "RPBE single point with a search for lower states in our DFT code (292 atoms): 113 s on 16 vCPUs (AMD EPYC).", "r²SCAN+rVV10 single point with a search for lower states in our DFT code, 3 runs (294 atoms): 12 to 13 s each on one H100.", "r²SCAN+rVV10 single point with a search for lower states in our DFT code (292 atoms): 159 s on 16 vCPUs (AMD EPYC).", "r²SCAN displacements of hydrogen in our DFT code, 3 runs (294 atoms): 550 to 1,079 s each on 16 vCPUs (Intel Xeon, Intel Xeon 6975P-C)."]}